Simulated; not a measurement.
{"compound": "Rh(C5H6ClO2)3", "formula": "C15H18Cl3O6Rh", "g_per_mol": 503.6, "ligands_with_charges_guessed_from_their_bond_lengths": {"C5H6ClO2": "CC(=O)C(Cl)=C(C)[O-], bound by 2 O in the start"}, "crystal": "This packing is hypothetical. The start is the measured structure of Fe(C5H6ClO2)3 (at 293 K, Perdih, 2012, doi:10.1107/S1600536812023215; COD 2235089), with its Fe replaced by Rh. A real crystal of the compound, if there is one, may pack or join in another way, which would probably make it less volatile. As it's used here, it's in C2/c and is made of molecules, with 2 C15H18Cl3O6Rh in a primitive cell.", "method": "Plane-wave PAW DFT in VASP 6.6.1, at 520 eV, without spin–orbit coupling. rev-vdW-DF2 relaxed the crystal, with its cell and in its starting symmetry unless a mode at Γ proved clearly unstable, and the free molecule. r²SCAN-D4, r²SCAN+rVV10 and, in all but the dearest crystals, PBE0-D4 are single points on those structures. The compound is taken to stay this crystal and to evaporate whole: melting, other crystal forms, the loss of a ligand and decomposition weren't calculated, so a value doesn't show that it can be sublimed. Each molecule is in a cube that keeps it over 9 Å from its images, with a dipole correction. The crystal's k-mesh is 2×2×2 for its energies, in a primitive cell of 9.2×9.2×12.6 Å. PBE0's exact exchange is cut off at 7 Å in both phases. No larger or smaller molecule was tried in the vapour. Its vibrations weren't calculated, so it has no vapour pressure, and the crystal's stability is untested.", "known_errors": ["In a check against measurements, rev-vdW-DF2 met our marks for enthalpies and temperatures, but missed our mark for changes between like compounds. They're mostly halides, carbonyls, cyclopentadienyls and β-diketonates, with no amide or alkoxide. Some vibrations, single points and gases' shapes were redone after its first scores.", "On 69 measured crystals the enthalpy's mean error was 13% in rev-vdW-DF2, 13% in r²SCAN-D4, 19% in r²SCAN+rVV10 and 11% in PBE0-D4, with biases of +8%, +3%, +17% and +3%. Part of that is the measurements', as two of one compound differ by 13% on average, in the 39 that have several. In rev-vdW-DF2 the change between 92 like pairs was off by 14 kJ/mol (81% of its mean size), with the right sign in 40 of the 53 changes of 10 kJ/mol or more.", "On 29, the kelvins at which a measured pressure is reached were off by 8%, 12%, 8% and 12%, in that order of methods, and the pressures by a mean 1.0, 1.6, 1.0 and 1.7 powers of ten. For the 16 metal-organics, hypothetical packings included, log10 of the calculated pressure over the measured one averaged +1.2, +1.9, +0.1 and +2.4, and 9 M(acac)3's entropies of sublimation were 12 to 20% too high, which r²SCAN+rVV10's high enthalpies offset.", "Hypothetical packings were off by 24% in 25 enthalpies and 15% in 6 temperatures, in rev-vdW-DF2. The worst temperature, ZrBr4's, was off by -44%.", "A second DFT program, our DFT code, repeated 44 early crystals' static energies on the same structures. It differed by a mean 1.5% in r²SCAN+rVV10, but was always lower in rev-vdW-DF2: by 4 to 7% for compounds with carbon, and by up to 18% for halides.", "In small crystals, 680 eV (six tested) or finer grids (five) moved the static energies by 0.6% at most. Another 3 Å on the least vacuum and the mesh's least repeat (eleven) moved them by up to 0.3%, or 2% in SbI3. A larger cell for the vibrations moved six crystals' entropies by up to 1.6%, and their lowest optical modes by up to 7%, but in 39 whose first cell had forces of over 0.04 eV/Å it moved the entropy by up to 6%, and in 17 of those a low mode by 10 to 58%. ", "For a random 30 early molecules of over 35 atoms, a longer search of the gas's shapes, from another seed, gained at most 0.6 kJ/mol (0.3% of the static energy). "], "spin": {"net_unpaired_electrons": "0", "about": "No other spin of the crystal's own molecule was calculated."}, "sublimation": [{"change": "Rh(C5H6ClO2)3, crystal → Rh(C5H6ClO2)3, gas", "static_energy_kJ_per_mol": {"rev-vdW-DF2": 146.6, "r²SCAN-D4": 132.9, "r²SCAN+rVV10": 153.5, "PBE0-D4": 130.3, "range": "23.2 kJ/mol, 16% of their mean size"}, "enthalpy_at_298_K_kJ_per_mol_guessed_as_2RT_less": {"rev-vdW-DF2": 141.6, "r²SCAN-D4": 128.0, "r²SCAN+rVV10": 148.5, "PBE0-D4": 125.4, "range": "23.1 kJ/mol, 17% of their mean size"}}], "parts_of_the_first_static_energy_kJ_per_mol": {"parting_the_rigid_molecules_in_rev-vdW-DF2": 157.3, "their_relaxing_in_the_gas_in_rev-vdW-DF2": -10.7, "the_D4_term_of_r²SCAN-D4": 93.4, "the_D4_term_of_PBE0-D4": 160.6}, "in_rev-vdW-DF2": {"mean_bonds_Å": {"relaxed_crystal": {"Rh–O": 2.002}, "gas": {"Rh–O": 1.994}}, "crystal": {"density_g_per_cm3": 1.835, "short_contacts_between_molecules_Å": {"Cl···H": 2.67, "H···H": 2.23, "O···H": 2.58, "Rh···C": 4.13}, "space_group": "C2/c", "hall_symbol": "-C 2yc", "cell_Å_and_degrees": [15.748, 9.324, 12.611, 90.0, 100.174, 90.0], "fractional_sites": "Rh 0.5000 0.2149 0.7500; Cl 0.7100 0.8982 0.5813; Cl 0.5000 0.6782 0.7500; O 0.3854 0.2112 0.7972; O 0.4630 0.3607 0.6335; O 0.4586 0.0700 0.6359; C 0.8135 0.8485 0.6473; C 0.5000 0.8670 0.7500; C 0.3173 0.2720 0.7446; C 0.8832 0.8901 0.5971; C 0.4670 0.9334 0.6506; C 0.7384 0.7568 0.7958; C 0.8671 0.9741 0.4937; C 0.4380 0.8445 0.5520; H 0.7070 0.8617 0.8011; H 0.2577 0.2092 0.8760; H 0.1898 0.1867 0.7476; H 0.9282 0.0098 0.4720; H 0.8250 0.0669 0.4992; H 0.8327 0.9049 0.4290; H 0.4162 0.9133 0.4823; H 0.3854 0.7720 0.5643; H 0.4909 0.7761 0.5344"}, "gas": {"Rh(C5H6ClO2)3": {"search": "The learned potential OrbMol-v2 relaxed 16 shaken starts, with any groups turned, and no other isomer tried. DFT relaxed the shape that it has in the crystal's start, and the potential's lowest. They ended within 0.3 kJ/mol.", "ligand_atoms_at_bonding_distance": "Rh has 6 O", "dipole_D": 0.0, "structure_Å": "Rh 0.000 0.000 0.000; Cl 2.922 4.042 -0.336; Cl -3.160 -0.488 3.844; Cl 0.237 -3.554 -3.508; O 0.284 1.342 -1.448; O 1.292 0.838 1.267; O -0.277 -1.449 1.342; O -1.427 1.186 0.731; O 1.515 -1.064 -0.741; O -1.387 -0.853 -1.151; C 1.894 2.620 -0.218; C -2.048 -0.316 2.491; C 0.154 -2.303 -2.273; C 1.097 2.334 -1.350; C 1.965 1.902 0.998; C -1.160 -1.395 2.276; C -2.151 0.884 1.751; C 1.379 -1.952 -1.662; C -1.130 -1.773 -2.013; C 1.149 3.213 -2.569; C 2.875 2.353 2.107; C -1.190 -2.605 3.168; C -3.161 1.933 2.124; C 2.662 -2.624 -2.067; C -2.335 -2.270 -2.763; H 0.459 2.814 -3.321; H 2.170 3.251 -2.979; H 0.870 4.247 -2.315; H 2.776 1.660 2.950; H 2.620 3.375 2.428; H 3.921 2.380 1.765; H -0.425 -3.314 2.828; H -2.181 -3.083 3.145; H -0.998 -2.322 4.214; H -3.071 2.774 1.426; H -4.181 1.522 2.086; H -2.998 2.283 3.155; H 3.482 -2.205 -1.473; H 2.859 -2.474 -3.139; H 2.599 -3.711 -1.904; H -3.220 -1.728 -2.409; H -2.470 -3.351 -2.611; H -2.210 -2.116 -3.846"}}}, "run_times": ["r²SCAN single point on a molecule, to choose its spin, in VASP (43 atoms): 211 s on 16 vCPUs (AMD EPYC).", "rev-vdW-DF2 relaxation of a crystal and its cell in VASP (86 atoms): 1,188 s on 16 vCPUs (Intel Xeon).", "single points on a crystal, up to r²SCAN+rVV10, in VASP (86 atoms): 865 s on 16 vCPUs (AMD EPYC).", "single points on a crystal, up to PBE0, in VASP (86 atoms): 7,885 s on 16 vCPUs (AMD EPYC).", "rev-vdW-DF2 single point on a molecule in its crystal's shape, in VASP (43 atoms): 453 s on 16 vCPUs (AMD EPYC).", "a search of a molecule's shapes, with the learned potential OrbMol-v2 (43 atoms): 84 s on 8 vCPUs (AMD EPYC).", "rev-vdW-DF2 relaxation of a molecule in VASP, 2 runs (43 atoms): 908 to 2,012 s each on 16 vCPUs (AMD EPYC).", "single points on a molecule, up to r²SCAN+rVV10, in VASP (43 atoms): 742 s on 16 vCPUs (AMD EPYC).", "single points on a molecule, up to PBE0, in VASP (43 atoms): 874 s on 16 vCPUs (AMD EPYC)."]}